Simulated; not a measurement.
{"formula": "LaY2Si6", "space_group": "P6/mmm", "property": "plasma frequency and Fermi velocity", "method": {"name": "r²SCAN", "program": "The DFT code and BoltzTraP2 26.3.1", "known_error": "In our tests on 28 metals, its plasma frequencies missed the measured ones by 13% in the median and were mostly too high, most of all in the magnets Fe and FeSn, at 1.7 and 2.6 times the measured."}, "notes": ["BoltzTraP2 interpolated the bands from 1610 irreducible k-points. The sums over the Fermi surface are at 300 K, without spin–orbit coupling. The plasma frequency is Drude's, unscreened. All electrons are taken to have one mean free path λ, which isn't calculated. Correlations that make electrons heavier are left out."], "structure": {"cell": {"a": 7.092, "c": 4.123}, "sites": [["La", "1a", 0, 0, 0], ["Y", "2c", "1/3", "2/3", 0], ["Si", "6k", 0.3371, 0, 0.5]], "relaxed_in": "r²SCAN", "starting_structure": "a calculated one from the Alexandria database"}, "values": {"plasma_frequency_eV": 5.94, "rms_fermi_velocity_1e5_m_per_s": 6.69, "resistivity_times_mean_free_path_1e-16_ohm_m2": 9.94, "lowest_plasma_frequency_eV": 4.67, "highest_plasma_frequency_eV": 6.49, "resistivity_times_mean_free_path_along_best_axis_1e-16_ohm_m2": 8.59, "resistivity_times_mean_free_path_along_worst_axis_1e-16_ohm_m2": 14.5}, "ground_state": {"method": "r²SCAN", "program": "dft", "energy_above_hull_meV_per_atom": 82, "magnetic_order": "none"}, "notes_on_the_results": {"notes": ["The plasma frequency is 6.49 eV in the ab plane and 4.67 along c, with a root mean square of 5.94. On their own k-mesh, these sums have 0.60 states per eV and atom at the Fermi level.", "The resistivity times λ is 8.59 × 10⁻¹⁶ Ω m² in the ab plane and 14.5 along c, with a harmonic mean of 9.94."]}, "run_times": {"this_property": ["r²SCAN single point with band energies (9 atoms, 360 k-points, bands at 48 k-points): 16 s on 4 vCPUs (AMD EPYC).", "r²SCAN single point with band energies, 8 runs (9 atoms, 360 k-points): from 5 s (bands at 126 k-points) to 21 s (bands at 1,610 k-points) on 16 vCPUs (AMD EPYC), summing to 85 s.", "BoltzTraP2, band interpolation and Boltzmann transport, 5 runs (9 atoms): from 8 s (4 bands, 48 irreducible k-points) to 30 s (5 bands, 1,610 irreducible k-points) on 4 vCPUs (AMD EPYC), summing to 64 s.", "Together these used 28 vCPU-minutes."]}}